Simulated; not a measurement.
{"formula": "La12AgAl3", "space_group": "P4/mmm", "property": "electric field gradients and quadrupole couplings", "method": {"name": "r²SCAN", "program": "dft", "known_error": "In our tests on 74 crystals, 83 quadrupole couplings of various elements lay typically 10% from the measured ones, and within 25% four times in five, though small ones can be far off."}, "notes": ["The gradients are for atoms at rest. Vzz is the tensor's principal value of largest size. A coupling is the size of eQVzz/h, for the isotope's tabulated quadrupole moment Q (Stone, IAEA, INDC(NDS)-0833, 2021). A site's number counts its element's sites in the structure's order."], "caution": "Some of these results are doubtful; see the notes after them.", "values": {"sites": {"La1": {"Vzz_1e21_V_per_m2": 9.75, "asymmetry": 0.0, "isotope": "139La", "quadrupole_coupling_size_MHz": 48.6, "highest_NQR_line_MHz": 10.4}, "La2": {"Vzz_1e21_V_per_m2": 16.6, "asymmetry": 0.0, "isotope": "139La", "quadrupole_coupling_size_MHz": 82.7, "highest_NQR_line_MHz": 17.7}, "La3": {"Vzz_1e21_V_per_m2": 16.8, "asymmetry": 0.0, "isotope": "139La", "quadrupole_coupling_size_MHz": 83.4, "highest_NQR_line_MHz": 17.9}, "La4": {"Vzz_1e21_V_per_m2": 14.3, "asymmetry": 0.06, "isotope": "139La", "quadrupole_coupling_size_MHz": 71.3, "highest_NQR_line_MHz": 15.3}, "La5": {"Vzz_1e21_V_per_m2": 16.4, "asymmetry": 0.03, "isotope": "139La", "quadrupole_coupling_size_MHz": 81.5, "highest_NQR_line_MHz": 17.5}, "Ag": {"Vzz_1e21_V_per_m2": 0.34, "asymmetry": 0.0}, "Al1": {"Vzz_1e21_V_per_m2": -0.13, "asymmetry": 0.0, "Vzz_axis": "along c", "isotope": "27Al", "quadrupole_coupling_size_MHz": 0.46, "highest_NQR_line_MHz": 0.138}, "Al2": {"Vzz_1e21_V_per_m2": -0.18, "asymmetry": 0.0, "Vzz_axis": "along c", "isotope": "27Al", "quadrupole_coupling_size_MHz": 0.624, "highest_NQR_line_MHz": 0.187}}}, "structure": {"cell": {"a": 4.986, "c": 19.955}, "sites": [["La", "1a", 0, 0, 0], ["La", "1b", 0, 0, 0.5], ["La", "2g", 0, 0, 0.2492], ["La", "4i", 0, 0.5, 0.1272], ["La", "4i", 0, 0.5, 0.3751], ["Ag", "1c", 0.5, 0.5, 0], ["Al", "1d", 0.5, 0.5, 0.5], ["Al", "2h", 0.5, 0.5, 0.2483]], "relaxed_in": "r²SCAN", "starting_structure": "a calculated one from the Alexandria database"}, "ground_state": {"method": "r²SCAN", "program": "dft", "energy_above_hull_meV_per_atom": 59, "magnetic_order": "none"}, "notes_on_the_results": {"notes": ["At Al1, a coarser mesh of k-points changes the gradient by 15%.", "At Al2, a coarser mesh of k-points changes the gradient by 5%.", "By Löwdin's projections, Al1's p orbital along the axis of Vzz holds 0.77 electrons, and the two across it 0.76 each on average; Al2's p orbital along the axis of Vzz holds 0.76 electrons, and the two across it 0.74 each on average. These counts move charge from anions to cations, so they compare only between sites with like neighbours, and to about 0.03 electron. In our tests an imbalance of under 0.2 electron followed the gradient poorly.", "At La1, La2, La3, La4, La5 and Ag, a coarser mesh of k-points may change the gradient by up to a quarter, or by 0.04 × 10²¹ V/m² where it is small."]}, "run_times": {"this_property": ["r²SCAN single point with electric field gradients, 2 runs (16 atoms): 7 s (196 k-points) and 22 s (392 k-points) on 16 vCPUs (AMD EPYC).", "r²SCAN single point (16 atoms, 484 k-points): 26 s on 16 vCPUs (AMD EPYC).", "Together these used 15 vCPU-minutes."]}}